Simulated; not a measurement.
{"formula": "YAgS2", "space_group": "P-42_1m", "property": "electronic permittivity and Born charges", "method": {"name": "HSE06 perturbation theory, with the ions held, on the structure from r²SCAN", "program": "dft", "known_error": "In our tests of HSE06 on 19 crystals without moments, the electronic permittivity was typically 2% from the measured one, and at worst 35% too low."}, "notes": ["The indices and the reflectance, at normal incidence, hold well below the gap and above the vibrations, and the polarisability is by Clausius and Mossotti's relation. A single permittivity is a mean over directions, and the single index and the reflectance follow from the mean electronic permittivity. The principal indices are listed lowest first, and the birefringence is their spread.", "Tensors have x along a and y in the plane of a and b, and a Born tensor is that of the atom at its site's listed position, with a row for each direction of the field.", "The structure's stability wasn't tested in HSE06.", "The remaining notes are on the crystal's structure and ground state.", "r²SCAN puts Cu's and Ag's filled d levels too high, so such a compound's gap is typically 0.6 to 1.1 eV too narrow, and can close."], "structure": {"cell": {"a": 6.545, "c": 4.093}, "sites": [["Ag", "2a", 0, 0, 0], ["Y", "2c", 0, 0.5, 0.2335], ["S", "4e", 0.2004, 0.7004, 0.7352]], "relaxed_in": "r²SCAN", "starting_structure": "a calculated one from the Open Quantum Materials Database"}, "values": {"electronic_permittivity": 6.41, "refractive_index": 2.53, "principal_refractive_indices": [2.447, 2.574, 2.574], "birefringence": 0.126, "reflectance_below_the_gap": 0.188, "electronic_polarisability_Å3_per_formula_unit": 13.5, "electronic_permittivity_tensor": [[6.62, 0, 0], [0, 6.62, 0], [0, 0, 5.99]], "born_charges_e": [{"site": "Ag", "mean": 0.96, "tensor": [[1.06, 0.08, 0], [-0.08, 1.06, 0], [0, 0, 0.77]]}, {"site": "Y", "mean": 4.18, "tensor": [[4.13, -0.14, 0], [-0.14, 4.13, 0], [0, 0, 4.28]]}, {"site": "S", "mean": -2.57, "tensor": [[-2.6, -0.76, -0.09], [-0.76, -2.6, -0.09], [-0.04, -0.04, -2.53]]}]}, "ground_state": {"method": "r²SCAN", "program": "dft", "energy_above_hull_meV_per_atom": 0, "magnetic_order": "none"}, "run_times": {"this_property": ["HSE06 single point (8 atoms, 24 k-points): 12 s on 16 vCPUs (Intel Xeon).", "HSE06 DFPT permittivity and Born charges with their ground state (8 atoms, 24 k-points, 96-point k-mesh for the field's response in a reduced basis, 360-point k-mesh for the sum of the electric susceptibility, 12-point k-mesh for the exact exchange in that response): 6.8 min on 32 vCPUs (Intel Xeon).", "Together these used 3.7 vCPU-hours."]}}